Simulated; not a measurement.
{"subject": "Segregation of H as an interstitial to the coincidence interface of tetragonal MoSi2(110) with bcc Ta(110)", "series": ["Guests as interstitials at the coincidence interface of tetragonal MoSi2(110) with bcc Ta(110), in which the guest changes", "H as an interstitial at the interfaces of MoSi2 (C11b), in which the other material or the faces that meet changes"], "method": "Plane-wave PAW r²SCAN, at a cutoff of 510 eV, with no spin–orbit coupling, zero-point energy or entropy. The periodic cell has 164 sites and one guest for every 1.06 nm² of the interface, 9.1 Å from its images. Its size is fixed, and its second interface, whose atoms are held, is 13.6 Å away across the MoSi2. The learned potential PET-MAD proposed forms at the interface from 66 starts. r²SCAN relaxed 6 of those forms, mostly the likeliest to be lowest. The perfect crystal, in a cell of 81 sites, was searched likewise. Throughout, the perfect crystal included, the guest is an added atom. It may prefer another sort of site, which isn't compared here. A guest beside a vacancy wasn't tried, and a large one may lie lower there. Nor was it tried on the sites of the Ta or inside that, where it may lie lower. Relaxations ran to 0.015 eV/Å, looser than the program's default, on 4 k-points with a Gaussian smearing of 0.25 eV. Each energy is a single point on 22 k-points, at a smearing of 0.15 eV, with a search for lower electronic states, extrapolated to no smearing. In those the program solves a few k-points and interpolates to the rest, which isn't its default, and the search's trials take a coarser mesh. The other cells' meshes are about as dense. The other methods are such single points on r²SCAN's lowest structures, scaled to their own volume of MoSi2: PBEsol (480 eV, lengths × 0.9978) and RPBE (480 eV, lengths × 1.0101). Neighbours are an element's atoms up to 1.25 times as far as its nearest. A segregation energy is a form's energy less that of the guest's lowest form in the perfect crystal, so a negative one means that the interface binds it. The perfect crystal's lowest form was also relaxed in r²SCAN in a cell of 432 sites. That changes its lowest energy by -0.05 eV in r²SCAN, -0.05 eV in PBEsol and -0.05 eV in RPBE, and the segregation energies count from there. Whether the guest would dissolve or precipitate isn't tested.", "known_errors": "In our tests on 6 cases at interfaces, twice the area moved the lowest segregation energy by 0.04 eV on average (8% of the mean size, and at most 0.11 eV), and the change in the work of separation by 0.07 eV on average (8% of the mean size, and at most 0.18 eV). Harder searches on other potentials found a form over 0.05 eV lower, in the bulk or at the interface, in none of 20 random cases, and on the faces in 4 of 20. None of those tests had a compound wire or SiO2. An added guest in a conducting compound has many forms. In MoSi2 and WSi2 a defect's energy can converge slowly with the cell's size. So a weak binding's sign may differ at a lower coverage. ", "lab_check": "Too few measurements could be compared to pass or fail our segregation energies at interfaces. Against the only one, a loosely measured enthalpy at Al's interface with Al₂O₃, r²SCAN bound the guest too weakly, by 57% of the measured size.", "clean_interface": {"method": "r²SCAN", "surface_cells_of_wire_and_partner": [3, 7], "angle_between_their_shortest_lattice_vectors_deg": 24.7, "wire_strain_percent": 0, "partner_principal_strains_percent": [1.4, -3.1], "wire_thickness_A": 13.6, "partner_thickness_A": 9.4, "wire_atoms_in_a_full_layer": 18, "wire_atoms_added_at_the_interface": 0, "wires_outer_layers": [{"atoms": 18, "spacing_from_the_partners_first_layer_A": 2.33}], "pairs_across_the_interface": {"Mo-Ta": {"shortest_A": 2.72, "within_3.89_A": {"pairs_per_nm2": 18.8, "mean_A": 3.07}}, "Si-Ta": {"shortest_A": 2.63, "within_3.37_A": {"pairs_per_nm2": 26.4, "mean_A": 2.77}}}, "work_of_separation_J_m2": 4.39, "work_of_parting_one_layer_within_the_wire_J_m2": 3.89, "found_by": "learned potentials' searches over translations and the number of the wire's formula units, with the lowest forms relaxed in r²SCAN. The orientation and termination were chosen, and the interface was kept sharp."}, "doubts": ["Some of these results are doubtful; see the notes after them."], "in_the_perfect_crystal": [{"form": "interstitial", "r²SCAN": {"nearest_site_of_the_clean_cell_A": 1.65, "guest_to_neighbours_A": {"Si": [1.8, 1.8], "Mo": [1.84, 1.84]}, "guest_Voronoi_volume_A3": 7.6, "largest_move_of_the_host_A": 0.15, "guest_Bader_charge_e": -0.62}}], "at_the_interface": [{"form": "interstitial, 1.7 Å from the plane, towards the Ta", "such_places_per_nm2": 3.77, "r²SCAN": {"nearest_site_of_the_clean_cell_A": 1.87, "guest_to_neighbours_A": {"Ta": [1.92, 1.93, 1.94, 1.94]}, "guest_Voronoi_volume_A3": 10.2, "largest_move_of_the_host_A": 0.07, "guest_Bader_charge_e": -0.72, "segregation_energy_eV": -1.63}}, {"form": "interstitial, 1.7 Å from the plane, towards the Ta", "such_places_per_nm2": 3.77, "r²SCAN": {"nearest_site_of_the_clean_cell_A": 1.84, "guest_to_neighbours_A": {"Ta": [1.92, 1.93, 1.94, 1.97]}, "guest_Voronoi_volume_A3": 10.3, "largest_move_of_the_host_A": 0.08, "guest_Bader_charge_e": -0.69, "segregation_energy_eV": -1.62}}, {"form": "interstitial, 1.8 Å from the plane, towards the Ta", "such_places_per_nm2": 3.77, "r²SCAN": {"nearest_site_of_the_clean_cell_A": 1.82, "guest_to_neighbours_A": {"Ta": [1.9, 1.9, 1.91, 1.93]}, "guest_Voronoi_volume_A3": 10.1, "largest_move_of_the_host_A": 0.1, "guest_Bader_charge_e": -0.7, "segregation_energy_eV": -1.54}}, {"form": "interstitial, 1.8 Å from the plane, towards the Ta", "such_places_per_nm2": 3.77, "r²SCAN": {"nearest_site_of_the_clean_cell_A": 1.82, "guest_to_neighbours_A": {"Ta": [1.91, 1.92, 1.93, 1.93]}, "guest_Voronoi_volume_A3": 10.0, "largest_move_of_the_host_A": 0.11, "guest_Bader_charge_e": -0.71, "segregation_energy_eV": -1.53}}, {"form": "interstitial, 0.6 Å from the plane, towards the Ta", "such_places_per_nm2": 3.77, "r²SCAN": {"nearest_site_of_the_clean_cell_A": 1.79, "guest_to_neighbours_A": {"Ta": [1.88, 1.95, 1.96], "Mo": [1.9]}, "guest_Voronoi_volume_A3": 10.0, "largest_move_of_the_host_A": 0.1, "guest_Bader_charge_e": -0.65, "segregation_energy_eV": -1.51}}, {"form": "interstitial, 1.8 Å from the plane, towards the Ta", "such_places_per_nm2": 3.77, "r²SCAN": {"nearest_site_of_the_clean_cell_A": 1.81, "guest_to_neighbours_A": {"Ta": [1.89, 1.9, 1.9, 1.91]}, "guest_Voronoi_volume_A3": 9.9, "largest_move_of_the_host_A": 0.1, "guest_Bader_charge_e": -0.7, "segregation_energy_eV": -1.5}}], "lowest_form": {"segregation_energy_eV": {"r²SCAN": -1.63, "PBEsol": -1.48, "RPBE": -1.46}, "agreement": "The methods agree on the sign. In r²SCAN, PBEsol and RPBE the interface binds the guest. They span 0.17 eV, or 10% of the largest."}, "cohesion": {"method": "The cell is parted between its two materials by 13 Å of vacuum, with a dipole correction, and relaxed. The change in the work of separation is the guest's energy on the faces less that in its lowest form at the interface (Rice and Wang's measure), so a positive one strengthens it and a negative one embrittles it. This is ideal brittle parting, with no plasticity, and it matters only as far as the guest gathers there. r²SCAN relaxed 4 of the potential's forms on the faces. The two materials stay joined at the cell's second interface.", "lab_check": "This sort missed its lab check, of the sign of a guest's effect on adhesion. With the guest in the lowest form that counted on either face, r²SCAN (in some cases r²SCAN+rVV10) had the right sign in 12 of 13 cases where it lowers a measured adhesion, and in 6 of 11 where it raises one (3 of 11 before we found values on oxides' faces unsound, and stopped counting them). With the guest kept on the wire's face those were 9 of 13 and 9 of 11. Most of the measurements are loose, and a bare face can be far more reactive than a real one.", "with_the_guest_on_the_face_of_the_wire": {"form": "added, 1.7 Å beyond the outermost plane of the face of MoSi2", "r²SCAN": {"guest_to_neighbours_A": {"Mo": [1.75]}, "largest_move_of_the_host_A": 0.05, "guest_Bader_charge_e": -0.36, "change_in_work_function_eV": 0.24, "segregation_energy_eV": -1.53}, "change_in_work_of_separation_eV_per_guest": {"r²SCAN": 0.1, "PBEsol": 0.11, "RPBE": 0.03}, "at_this_coverage": {"r²SCAN": {"J_m2": 0.02, "percent_of_the_clean_work": 0.3}}, "agreement": "In r²SCAN and PBEsol it raises the work of this parting, which isn't the easiest. In RPBE the value is within 0.05 eV of zero. They span 0.08 eV, or 73% of the largest."}, "with_the_guest_on_the_face_of_the_other_material": {"form": "added, 1.1 Å beyond the outermost plane of the face of Ta", "r²SCAN": {"guest_to_neighbours_A": {"Ta": [2.02, 2.05, 2.05]}, "largest_move_of_the_host_A": 0.05, "guest_Bader_charge_e": -0.6, "change_in_work_function_eV": -0.03, "segregation_energy_eV": -2.29}, "change_in_work_of_separation_eV_per_guest": {"r²SCAN": -0.66, "PBEsol": -0.56, "RPBE": -0.64}, "at_this_coverage": {"r²SCAN": {"J_m2": -0.1, "percent_of_the_clean_work": -2.3}}, "agreement": "The methods agree on the sign. In r²SCAN, PBEsol and RPBE it lowers the work of separation of the interface. They span 0.10 eV, or 15% of the largest."}, "notes_on_the_results": {"doubts": ["The clean MoSi2 parts more easily within itself, so this isn't where the joint would break, and its own atoms may also gain by staying on the other face."]}}, "structure": {"about": "The lowest form at the interface, relaxed in r²SCAN, in Å, from the guest outwards. The interface is normal to z.", "cell": [[-4.539, 7.837, 0.0], [-9.013, -7.837, 0.0], [0.0, 0.0, 23.066]], "atoms": "H 0.00 0.00 0.00; Ta -1.21 -1.35 -0.63; Ta 1.78 0.46 -0.60; Ta -0.91 1.61 -0.59; Ta 0.25 -0.48 1.86; Ta 1.39 -2.39 -0.59; Ta 0.57 2.34 1.86; Mo -0.07 0.57 -2.99; Ta -2.34 0.64 1.85; Si -0.04 -2.06 -2.89; Si 2.22 -0.83 -2.82; Ta 2.84 -1.60 1.85; Ta -0.05 -3.29 1.84; Si -2.37 -0.61 -2.90; Ta 2.02 3.18 -0.50; Ta -3.76 -0.28 -0.58; Ta 3.15 1.19 1.84; Ta -2.62 -2.17 1.81; Si 2.17 1.90 -2.88; Si -2.32 1.86 -2.89; Si -0.05 3.09 -2.81; Ta -3.48 2.60 -0.60; Ta -2.03 3.44 1.81; Ta 4.31 -0.73 -0.50; Ta -0.53 4.39 -0.57; Ta 1.69 0.37 4.15; Ta -1.50 -4.21 -0.58; Ta -0.90 1.49 4.18; Ta -1.20 -1.33 4.16; Mo -2.36 -3.23 -2.98; Mo 2.21 -3.35 -2.98; Ta 1.37 -2.43 4.18; Ta 4.64 2.00 -0.49; Ta -4.11 -3.10 -0.57; Si -1.21 -0.02 -5.17; Mo 4.42 0.63 -2.92; Si -0.10 -4.53 -2.89; Si 1.04 1.26 -5.16; Mo 1.06 -1.35 -5.16; Ta 0.88 5.12 1.84; Mo -4.63 0.69 -2.98; Ta 2.01 3.16 4.15; Ta 3.49 3.99 1.84; Ta -3.77 -0.22 4.18; Ta -5.21 -1.06 1.85; Si 4.44 -2.02 -2.88; Si -4.65 -1.84 -2.81; Mo 2.16 4.55 -2.92; Mo -1.21 2.57 -5.17; Si -1.21 -2.64 -5.17; Ta -0.57 4.29 4.14; Ta -3.47 2.59 4.15; Ta 4.28 -0.76 4.14; Ta 5.76 0.08 1.84; Ta -1.49 -4.13 4.18; Ta -2.95 -4.97 1.85; Si 3.31 -0.04 -5.13; Si 4.40 3.28 -2.87; Si -3.48 1.28 -5.17; Mo -3.48 -1.32 -5.16; Ta -0.36 -6.09 1.81; Ta 2.37 5.91 -0.49; Si 1.04 3.88 -5.13; Ta 4.62 2.03 4.14; Ta -4.08 -3.02 4.14; Ta 0.23 -0.40 6.56; Si 1.06 -3.94 -5.17; Mo 3.29 2.59 -5.13; Si 3.32 -2.66 -5.16; Si -2.38 -5.76 -2.81; Ta 0.59 2.41 6.55; Ta -2.34 0.63 6.58; Ta -1.84 -7.02 -0.56; Ta 3.13 1.22 6.47; Ta 2.86 -1.50 6.55; Si -3.47 -3.92 -5.15; Ta -0.07 -3.29 6.58; Ta -2.63 -2.25 6.56; Mo -0.08 0.63 -7.42; Mo -1.21 -5.23 -5.16; Ta 2.35 5.95 4.15; Si 5.55 1.30 -5.13; Si -0.07 -1.98 -7.42; Si -5.74 0.00 -5.15; Ta -2.04 3.52 6.56; Si 2.17 -0.68 -7.41; Si -2.35 -0.68 -7.41; Si 2.19 1.94 -7.41; Si -2.33 1.94 -7.42; Si 3.28 5.22 -5.13; Si 2.13 7.20 -2.86; Si -0.10 3.24 -7.41; Ta -1.81 -6.94 4.14; Ta 0.86 5.14 6.47; Ta 3.48 3.96 6.47; Mo 1.03 6.51 -5.13; Mo 2.19 -3.29 -7.42; Mo -2.34 -3.29 -7.42; Ta -5.26 -1.15 6.55; Mo 4.43 0.63 -7.41; Ta 5.75 0.04 6.47; Si -0.08 -4.60 -7.41; Mo -4.61 0.63 -7.42; Ta -2.99 -5.07 6.55; Si 4.45 -1.97 -7.41; Si 1.10 1.14 8.79; Si -4.59 -1.98 -7.41; Si -1.17 -0.09 8.87; Mo 2.16 4.55 -7.41; Ta -0.36 -6.17 6.56; Mo 1.09 -1.39 8.95; Si 4.41 3.23 -7.41; Si -1.23 -2.56 8.87; Mo -1.18 2.53 8.95; Si 3.33 -0.06 8.85; Si -3.50 1.36 8.87; Mo -3.49 -1.27 8.95; Si 1.06 3.86 8.85; Si -1.20 -0.02 -9.68; Si -2.32 -5.90 -7.41; Si 1.09 -4.01 8.87; Si 3.37 -2.78 8.79; Si 1.04 1.28 -9.68; Mo 1.06 -1.33 -9.67; Mo 3.31 2.59 8.89; Mo -1.21 2.59 -9.67; Si -1.22 -2.64 -9.68; Si -3.50 -3.79 8.79; Si 3.32 -0.02 -9.68; Mo -3.47 -1.33 -9.67; Si -3.49 1.28 -9.68; Mo -1.22 -5.19 8.95; Si 1.05 3.90 -9.68; Si 1.07 -3.93 -9.68; Si -5.77 0.13 8.79; Si 2.14 7.15 -7.41; Si 5.55 1.32 8.85; Mo 3.30 2.59 -9.68; Si 3.31 -2.64 -9.68; Si 3.28 5.24 8.85; Si -3.45 -3.94 -9.68; Mo -1.20 -5.25 -9.67; Mo 1.04 6.51 8.89; Mo -0.07 0.61 11.14; Si 5.55 1.28 -9.68; Si -5.72 -0.02 -9.68; Si -0.07 -1.98 11.14; Si 2.19 -0.70 11.13; Si -2.33 -0.68 11.14; Si 3.28 5.19 -9.68; Si 2.19 1.92 11.11; Si -2.34 1.94 11.14; Si -0.08 3.22 11.13; Mo 1.03 6.51 -9.68; Mo 2.20 -3.30 11.14; Mo -2.34 -3.27 11.14; Mo 4.44 0.63 11.10; Si -0.07 -4.60 11.14; Mo -4.61 0.65 11.14; Si 4.46 -2.00 11.11; Mo 2.17 4.55 11.10; Si -4.60 -1.96 11.13; Si 4.42 3.26 11.11; Si -2.33 -5.88 11.13; Si 2.15 7.18 11.11"}, "notes_on_the_results": {"doubts": ["In its lowest form at the interface the guest has slipped into or just under the first layer of the Ta, and deeper places there may be lower still."]}, "run_times": ["relaxations with the learned potential PET-MAD, which propose the guest's sites, 4 runs (81 to 164 atoms): 61 to 240 s each on 16 vCPUs (AMD EPYC, Intel Xeon).", "r²SCAN relaxation, 14 runs (81 to 165 atoms): 67 to 2,951 s each on 8 vCPUs (AMD EPYC, AMD EPYC 9755, Intel Xeon).", "r²SCAN single point, with a search for lower electronic states, in the DFT code, 4 runs (81 to 82 atoms): 295 to 420 s each on 8 vCPUs (AMD EPYC).", "PBEsol stresses of the perfect crystal, for its lattice, in the DFT code (3 atoms): 20 s on 16 vCPUs (AMD EPYC).", "PBEsol single point, with a search for lower electronic states, in the DFT code, 4 runs (81 to 82 atoms): 134 to 259 s each on 8 vCPUs (AMD EPYC, Intel Xeon).", "RPBE stresses of the perfect crystal, for its lattice, in the DFT code (3 atoms): 19 s on 16 vCPUs (AMD EPYC).", "RPBE single point, with a search for lower electronic states, in the DFT code, 4 runs (81 to 82 atoms): 167 to 208 s each on 8 vCPUs (AMD EPYC, Intel Xeon).", "r²SCAN single point, with a search for lower electronic states, in the DFT code, 7 runs (164 to 165 atoms): 1,088 to 4,207 s each on 16 vCPUs (AMD EPYC, Intel Xeon).", "PBEsol single point, with a search for lower electronic states, in the DFT code, 2 runs (164 to 165 atoms): 1,040 to 1,124 s each on 16 vCPUs (Intel Xeon, Intel Xeon 6975P-C).", "RPBE single point, with a search for lower electronic states, in the DFT code, 2 runs (164 to 165 atoms): 637 to 810 s each on 16 vCPUs (AMD EPYC, Intel Xeon).", "r²SCAN relaxation, 6 runs (164 to 165 atoms): 274 to 1,986 s each on 16 vCPUs (AMD EPYC, Intel Xeon).", "r²SCAN single point, with a search for lower electronic states, in the DFT code, in which at least one calculation stopped for want of memory, 3 runs: 89 to 689 s each on 16 vCPUs (AMD EPYC, Intel Xeon).", "r²SCAN single point, with a search for lower electronic states, in the DFT code, 3 runs (164 to 165 atoms): 1,563 to 3,540 s each on 32 vCPUs (AMD EPYC, AMD EPYC 9755).", "PBEsol single point, with a search for lower electronic states, in the DFT code, in which at least one calculation stopped for want of memory, 3 runs: 116 to 136 s each on 16 vCPUs (AMD EPYC, Intel Xeon).", "PBEsol single point, with a search for lower electronic states, in the DFT code, 4 runs (165 to 433 atoms): 26 to 52 s each on one H100.", "PBEsol single point, with a search for lower electronic states, in the DFT code (164 atoms): 556 s on 32 vCPUs (AMD EPYC).", "RPBE single point, with a search for lower electronic states, in the DFT code, in which at least one calculation stopped for want of memory, 3 runs: 165 to 641 s each on 16 vCPUs (Intel Xeon).", "RPBE single point, with a search for lower electronic states, in the DFT code, 4 runs (165 to 433 atoms): 25 to 51 s each on one H100.", "RPBE single point, with a search for lower electronic states, in the DFT code (164 atoms): 612 s on 32 vCPUs (AMD EPYC).", "rev-vdW-DF2 stresses of the perfect crystal, for its lattice, in the DFT code (3 atoms): 36 s on 16 vCPUs (Intel Xeon).", "rev-vdW-DF2 single point, with a search for lower electronic states, in the DFT code, 2 runs (81 to 82 atoms): 142 to 155 s each on 8 vCPUs (AMD EPYC).", "r²SCAN relaxation (433 atoms): 17 s on one H100.", "r²SCAN single point, with a search for lower electronic states, in the DFT code, 2 runs (432 to 433 atoms): 56 to 74 s each on one H100.", "rev-vdW-DF2 single point, with a search for lower electronic states, in the DFT code, 2 runs (432 to 433 atoms): 31 to 55 s each on one H100."]}